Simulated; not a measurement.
{"formula": "CdP2", "space_group": "Pna2_1", "property": "infrared spectrum", "method": {"name": "r²SCAN, from the harmonic vibrations at Γ and the Born charges", "program": "dft", "known_error": "In our tests of r²SCAN on 200 measured infrared and Raman lines of 41 crystals, half of the frequencies were within 1.6% and nine in ten within 7%, soft ones worst, but no intensity was compared with a measurement."}, "notes": ["By symmetry, the optical modes are 9A2, seen in Raman spectra alone; and 8A1 + 8B1 + 8B2, seen in both Raman and infrared spectra.", "The lines are at their harmonic, transverse frequencies. Stability away from Γ wasn't calculated. Only some are described one by one, mostly the strongest. Intensities are areas, averaged over directions and for a mole of the formula as it's written. A relative one has the largest as 100, and is null where symmetry forbids the line. Brackets give the direction of the field that is absorbed. Only the main shares of the kinetic energy are given. A line with no motion named may still stretch bonds.", "The remaining notes are on the crystal's structure and ground state.", "The gap in r²SCAN is typically 20 to 30% too narrow, by our tests."], "structure": {"cell": {"a": 9.932, "b": 5.434, "c": 5.202}, "sites": [["Cd", "4a", 0.1521, 0.101, 0], ["P", "4a", 0.0065, 0.7259, 0.1488], ["P", "4a", 0.1201, 0.441, 0.3456]], "relaxed_in": "r²SCAN", "starting_structure": "a measured one from the Crystallography Open Database"}, "values": {"infrared_active_lines": 24, "strongest_line_cm-1": 198, "its_intensity_km_per_mol": 77.9, "total_intensity_km_per_mol": 309, "highest_polar_longitudinal_frequency_cm-1": 465, "lines": [{"frequency_cm-1": 57, "symmetry": "A2", "relative_intensity": null, "raman_active": true, "kinetic_energy": "Cd 76%, P 24%"}, {"frequency_cm-1": 127, "symmetry": "A1 (∥ c)", "relative_intensity": 17, "raman_active": true, "kinetic_energy": "P 75%, Cd 25%"}, {"frequency_cm-1": 176, "symmetry": "B2 (∥ b)", "relative_intensity": 71, "raman_active": true, "kinetic_energy": "P 75%, Cd 25%"}, {"frequency_cm-1": 198, "symmetry": "B1 (∥ a)", "relative_intensity": 100, "raman_active": true, "kinetic_energy": "P 59%, Cd 41%"}, {"frequency_cm-1": 198, "symmetry": "B2 (∥ b)", "relative_intensity": 38, "raman_active": true, "kinetic_energy": "P 87%"}, {"frequency_cm-1": 242, "symmetry": "A1 (∥ c)", "relative_intensity": 66, "raman_active": true, "kinetic_energy": "P 88%"}, {"frequency_cm-1": 302, "symmetry": "B1 (∥ a)", "relative_intensity": 24, "raman_active": true, "kinetic_energy": "P 94%"}, {"frequency_cm-1": 326, "symmetry": "B2 (∥ b)", "relative_intensity": 29, "raman_active": true, "kinetic_energy": "P 92%"}, {"frequency_cm-1": 461, "symmetry": "B1 (∥ a)", "relative_intensity": 11, "raman_active": true, "kinetic_energy": "P 100%", "motion": "stretches P–P"}, {"frequency_cm-1": 464, "symmetry": "B2 (∥ b)", "relative_intensity": 15, "raman_active": true, "kinetic_energy": "P 100%", "motion": "stretches P–P"}], "all_absorbing_lines_cm-1": [59, 74, 77, 82, 82, 89, 127, 176, 182, 198, 198, 242, 294, 302, 302, 312, 326, 326, 410, 443, 445, 452, 461, 464], "their_relative_intensities": [1, 0, 1, 1, 2, 0, 17, 71, 6, 100, 38, 66, 2, 2, 24, 0, 29, 7, 1, 0, 3, 1, 11, 15]}, "ground_state": {"method": "r²SCAN", "program": "dft", "energy_above_hull_meV_per_atom": 0, "magnetic_order": "none"}, "notes_on_the_results": {"notes": ["The Born charges, as means over directions and each element's atoms, are 1.83 for Cd and −0.92 for P."]}, "run_times": {"this_property": ["r²SCAN DFPT Γ-point phonons, permittivity and Born charges with their ground state (12 atoms, 75 k-points, 144-point k-mesh for the field's response in a reduced basis): 3.1 min on 16 vCPUs (AMD EPYC)."]}}